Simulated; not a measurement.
{"formula": "Tl3AsSe3", "space_group": "R3m", "property": "the elastic constants, and the bulk, shear and Young's moduli", "method": {"name": "small strains, starting from the crystal as relaxed in revPBE", "program": "our DFT code", "run_in": "revPBE", "as_run": ["Our DFT code strained the relaxed crystal, in revPBE."], "by_quantity": ["bulk modulus: revPBE, Hill's mean"], "in_general": "The cell is strained slightly along each independent direction, its atoms are relaxed, and the elastic constants are read from the stresses, in the ground state's own method and magnetic order. The moduli are Hill's means for a dense polycrystal at 0 K. They say how a perfect crystal gives at first, and nothing of when it yields or breaks. Our DFT code, VASP or ABINIT gives the forces and stresses, and our own scripts fit the constants to them. Outside our DFT code they also relax the atoms, and they correct VASP's stress for its cutoff."}, "notes": ["Our DFT code strained the relaxed crystal, in revPBE."], "caution": "Some of these results are doubtful; see the notes after them.", "values": {"bulk_modulus_in_GPa": 3, "shear_modulus_in_GPa": 1, "Young's_modulus_in_GPa": 3}, "structure": {"cell": {"a": 10.592, "c": 7.948}, "sites": [["Tl", "9b", 0.1375, 0.8625, 0], ["As", "3a", 0, 0, 0.5275], ["Se", "9b", 0.1212, 0.8788, 0.401]], "relaxed_in": "revPBE", "starting_structure": "a calculated one from the Materials Project"}, "notes_on_the_results": {"notes": ["Elastic constants in GPa (atoms relaxed under strains of about 1%, x along a and y in the plane of a and b): C₁₁ = 6.5, C₁₂ = 2.2, C₁₃ = 1.9, C₃₃ = 2.1, C₄₄ = 0.6, C₁₄ = −0.5.", "A polycrystal, by Hill's mean: bulk modulus 2.6 GPa, shear modulus 1.0 GPa, Young's modulus 2.7 GPa, Poisson's ratio 0.33. The crystal is so anisotropic that the mean is only a rough guide, since Reuss's and Voigt's bounds put the bulk modulus between 2.1 and 3.0 GPa and the shear modulus between 0.7 and 1.3 GPa."]}, "run_times": {"this_calculation": ["Our DFT code, revPBE relaxation in a fixed cell for the elastic constants, 5 runs (7 atoms, 100 k-points): from 8 s (1 step) to 87 s (6 steps) on 4 vCPUs (Intel Xeon), summing to 5.8 min."]}}